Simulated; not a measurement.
{"material": "amorphous Al₄₅La₄₄Si₁₁ oxide", "family": "silicate, aluminate and oxynitride glasses", "design": {"Al": 45, "Mg": 0, "Sr": 0, "La": 44, "Y": 0, "Sc": 0, "Ta": 0, "Ti": 0, "nitrogen": 0}, "nominal_atomic_percent": {"Al": 17.61, "La": 17.22, "Si": 4.3, "O": 60.86}, "method": "A learned potential (a NEP fitted to r²SCAN) cooled 16 melts of about 400 atoms from 3310 K at 7 K/ps in LAMMPS. Anions were kept from pairing in the melts, and any percentage of N in the name is of the anions. The densities and neighbours are the potential's, at 300 K, over the 16 that stayed amorphous. The mean coordination counts the anions around a cation, which lie within 2.4 Å of Al, 3.2 Å of La and 2.1 Å of Si. The neighbours are counted in the same way. The rest are means over small cells, which the potential quenched faster. r²SCAN in the DFT code relaxed the atoms without spin, in a cell whose volume the potential had set, and HSE06 was run on the result. A gap lies between a cell's highest filled and lowest empty levels at Γ, so tail and defect states count. The formation energy is from the elements' crystals and O₂ and N₂ molecules, with no correction. The quench is many orders of magnitude faster than any real melt's, and the glass has no hydrogen or pores, so a deposited film may be denser or lighter. This composition may crystallise or unmix when it is really melted.", "check_against_measurements": {"summary": "This method's density was compared with 56 measurements on bulk silicate, aluminate and oxynitride glasses, of which 23 were new after the potential's last refit. It was 4% low on average and 11% low at worst, in the only glass with Ta, and a change between two glasses was off by 3.7% (root mean square). Only one glass had Ti, and every one with nitrogen also had Mg, Sr, Sc, Y or La. The number density is the same quantity over the known mean mass, so it has the same errors. No deposited film was compared, and nor was any gap, formation energy or coordination number.", "properties": {"density": {"bar": "met", "least_change_taken_as_resolved": "8%"}, "number density": {"bar": "met", "least_change_taken_as_resolved": "8%"}}}, "density_g_per_cm3": {"mean": 4.588, "standard_error": 0.011}, "atoms_per_nm3": {"mean": 69.755, "standard_error": 0.173}, "mean_coordination": {"mean": 5.436, "standard_error": 0.015}, "formation_energy_ev_per_atom": {"mean": -3.384, "standard_error": 0.007}, "r2scan_gap_ev": {"mean": 4.335, "standard_error": 0.038}, "hse06_gap_ev": {"mean": 5.424, "standard_error": 0.039}, "each_glass_density_g_per_cm3": [4.587, 4.586, 4.567, 4.666, 4.546, 4.58, 4.581, 4.634, 4.5, 4.656, 4.521, 4.568, 4.618, 4.626, 4.594, 4.577], "neighbours": {"Al": {"O": {"number": 4.139, "distance_angstrom": 1.785}}, "La": {"O": {"number": 7.122, "distance_angstrom": 2.574}}, "Si": {"O": {"number": 4.0, "distance_angstrom": 1.637}}}, "small_cells": {"asked": 6, "relaxed": 6, "with_hse06": 6, "whose_relaxation_ended_early": 0, "with_crystalline_order": 0}, "run_times": ["a learned potential's quench at 7 K/ps in LAMMPS, 4 melts to a run, 4 runs (399 to 401 atoms): 2,563 to 3,088 s each on 4 vCPUs (AMD EPYC).", "a learned potential's quench of 6 small cells in LAMMPS (79 atoms): 198 s on 4 vCPUs (AMD EPYC).", "r²SCAN relaxation, 6 runs (79 to 82 atoms): 49 to 69 s each on 16 vCPUs (Intel Xeon).", "r²SCAN single point, 6 runs (79 to 82 atoms): 9 to 24 s each on 16 vCPUs (Intel Xeon).", "HSE06 single point, 6 runs (79 to 82 atoms): 21 to 37 s each on 16 vCPUs (Intel Xeon)."]}